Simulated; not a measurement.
{"formula": "NaTl2CeBr6", "space_group": "P2_1/c", "property": "relaxed structure and formation energy", "method": {"name": "r²SCAN+U (U = 1 eV on Ce)", "program": "dft", "known_error": "On oxides and halides of Ce and uranium in our tests, it missed measured formation enthalpies by 0.04 eV per atom on average."}, "notes": ["A learned potential took the relaxation's first steps, and DFT finished it. No distortion of lower symmetry was looked for, except any that an order of spins or orbitals brings, so the crystal may be unstable against one.", "The values with spin–orbit coupling rest on a further run, with no atom moved and the spins started along c. All the others leave it out.", "The hull is built from a list of measured and predicted phases of these elements, in the same method. Most of those were relaxed by a learned potential and then loosely by DFT, which in a few left the potential's cell as it was.", "The energies of the metals with a U, and of O₂, F₂ and Cl₂, each have a shift that is fitted to measured formation enthalpies.", "A label such as Br1 counts that element's sites, in the structure's order.", "The formation energy is relative to bcc Na, hcp Tl, Ce's fitted energy and solid Br₂.", "Our list of phases has no other structure of this formula, so none was compared.", "The electrons with a U may settle in several states, and this is the lowest that a search found in this cell. The moment on Ce is the spin alone, without the orbital moment, which opposes the spin and is usually larger.", "The formation energy isn't corrected for spin–orbit coupling.", "In our tests on UO₂, CeO₂ and CeF₃, the gap in r²SCAN+U was about 1 to 3 eV too narrow (against the measured gaps in Chen and Kaltsoyannis, J. Phys. Chem. C 126, 11426, 2022; Lukens et al., Chemical Science, 2023; and Itoh et al., Journal of Luminescence, 2009).", "r²SCAN+U can choose the wrong magnetic order, or give one to a crystal that really has none."], "caution": "Some of these results are doubtful; see the notes after them.", "structure": {"cell": {"a": 7.61, "b": 8.217, "c": 13.306, "beta": 123.48}, "sites": [["Na", "2a", 0, 0, 0], ["Tl", "4e", 0.2135, 0.0855, 0.7452], ["Ce", "2d", 0.5, 0, 0.5], ["Br", "4e", 0.1328, 0.1878, 0.4475], ["Br", "4e", 0.2617, 0.6974, 0.4432], ["Br", "4e", 0.3663, 0.0304, 0.2491]], "relaxed_in": "r²SCAN+U (U = 1 eV on Ce)", "before_relaxation": {"source": "a calculated one from the Alexandria database", "space_group": "P2_1/c", "cell": {"a": 7.765, "b": 8.258, "c": 13.522, "beta": 123.89}, "sites": [["Na", "2a", 0, 0, 0], ["Tl", "4e", 0.2153, 0.0801, 0.7446], ["Ce", "2d", 0.5, 0, 0.5], ["Br", "4e", 0.1407, 0.1917, 0.4456], ["Br", "4e", 0.2543, 0.7035, 0.4406], ["Br", "4e", 0.3693, 0.0334, 0.2522]]}}, "values": {"formation_energy_eV_per_atom": -1.66, "energy_above_hull_meV_per_atom": 23, "band_gap_eV": 2.13, "gap_is_direct": true, "least_direct_gap_eV": 2.13, "density_g_per_cm3": 5.03, "volume_Å3_per_atom": 34.7, "magnetic_order": "ferromagnetic", "kind_of_order_is_decided_in_this_method": false, "net_moment_μB_per_formula_unit": 1.0, "band_gap_with_spin_orbit_eV": 2.06, "dimensions_of_bonding": 3, "is_polar": false, "nearest_neighbours_Å": {"Ce–Br": 2.91, "Na–Br": 2.94, "Tl–Br": 3.3}, "neighbours": {"Na": "6 Br (2 at 2.94, 2 at 2.97 and 2 at 2.98 Å) [NaBr₆ octahedron]", "Tl": "7 Br at 3.30 to 3.75 Å [1 more Br at 3.96 Å]", "Ce": "6 Br (2 at 2.91 and 4 at 2.92 Å) [CeBr₆ octahedron]", "Br1": "1 Ce at 2.92 Å, 1 Na at 2.98 Å and 3 Tl (1 at 3.33, 1 at 3.59 and 1 at 3.75 Å)", "Br2": "1 Ce at 2.92 Å, 1 Na at 2.97 Å and 2 Tl at 3.38 and 3.54 Å", "Br3": "1 Ce at 2.91 Å, 1 Na at 2.94 Å and 2 Tl at 3.30 and 3.35 Å"}, "lowest_mixture_of_other_formulas": [{"formula": "Tl2CeBr5", "space_group": "Pnma", "share_of_atoms": 0.8, "formation_energy_eV_per_atom": -1.652, "structure_is_from": "Alexandria"}, {"formula": "NaBr", "space_group": "Fm-3m", "share_of_atoms": 0.2, "formation_energy_eV_per_atom": -1.807, "structure_is_from": "the Materials Project"}], "energy_above_that_mixture_meV_per_atom": 23}, "notes_on_the_results": {"notes": ["Through its 6 Br, Na shares faces with 2 Tl, edges with 2 Tl, and corners with 4 Tl and 6 Ce. Through its 7 Br, Tl shares a face with 1 Na, edges with 1 Na, 3 Tl and 3 Ce, and corners with 2 Na, 4 Tl and 1 Ce. Through its 6 Br, Ce shares edges with 6 Tl, and corners with 6 Na and 2 Tl.", "The magnetic order is undecided, since the lowest states are too close to rank with confidence. The spins lie 7.6 Å or more apart and hardly couple, so they would be paramagnetic at all but the lowest temperatures.", "Occupations of the f shells' natural orbitals, out of 1 for each spin, with U = 1 eV on Ce: Ce, majority 1.00, 0.03 × 3, 0.01 × 3 and minority 0.02 × 3, 0.01 × 3, 0.00.", "The band gap is direct, at the zone-boundary point k = (0.5, 0, 0). Both edges of the gap belong to the majority spin. The valence bands are as high at Γ, to within 0.01 eV. Here k is in the reciprocal axes of the conventional cell."]}, "run_times": {"relaxation_and_ground_state": ["The learned potential PET-MAD, first guess at the structure, which DFT may not use (20 atoms): 11 s on 4 vCPUs (AMD EPYC).", "r²SCAN+U single point, 9 runs (spin-polarised): from 25 s (20 atoms, 18 k-points, light settings) to 70 s (40 atoms, 8 k-points, light settings) on 16 vCPUs (Intel Xeon), summing to 6.6 min.", "r²SCAN+U single point, 4 runs (20 atoms, light settings): from 50 s (8 k-points, spin-polarised) to 1.7 min (16 k-points, spin-polarised) on 4 vCPUs (Intel Xeon), summing to 5.2 min.", "r²SCAN+U search for the lowest filling of the orbitals, 2 runs (20 atoms, 4 k-points, spin-polarised, light settings): 68 to 75 s each on 4 vCPUs (Intel Xeon).", "r²SCAN+U relaxation, 3 runs (20 atoms, spin-polarised): from 3.8 min (18 k-points, 7 steps) to 6.8 min (60 k-points, 2 steps) on 16 vCPUs (Intel Xeon), summing to 15 min.", "r²SCAN+U single point with band energies, 3 runs (20 atoms, spin-polarised): from 38 s (12 k-points, bands at 16 k-points) to 2.6 min (60 k-points, bands at 70 k-points) on 16 vCPUs (Intel Xeon), summing to 4.4 min.", "r²SCAN+U+SOC single point with band energies (20 atoms, 12 k-points, bands at 16 k-points): 5.0 min on 16 vCPUs (Intel Xeon).", "Together these used 8.7 vCPU-hours."]}}